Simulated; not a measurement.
{"formula": "Mn2H2I7", "space_group": "P1", "property": "magnetic ground state among collinear orders", "method": {"name": "r²SCAN+U+rVV10 (U = 1.7 eV on Mn)", "program": "dft", "known_error": "On oxides and halides with a U in our tests, it told rightly whether a magnet has a net moment or is an antiferromagnet in 158 of 184, missed measured ordered moments by 0.3 μB on average, and gave an order to 10 of 11 that really have none. Its competing phases and elements may have used any of our builds. Put on one zero, their energies agreed within 0.13 meV per atom in nine of ten, but about one magnetic run in fifty ended in another state."}, "notes": ["The moments are spins alone, and a site's is that within a sphere whose radius is about 0.4 of its atom's shortest bond.", "A label such as Mn1 counts that element's sites, in the structure's order.", "The values with spin–orbit coupling rest on a further run, with no atom moved and the spins started along c. All the others leave it out.", "The polarisation is averaged over about 0.1 eV."], "caution": "Some of these results are doubtful; see the notes after them.", "structure": {"cell": {"a": 7.056, "b": 7.069, "c": 7.491, "alpha": 94.55, "beta": 78.55, "gamma": 77.8}, "sites": [["Mn", "1a", 0, 0, 0], ["Mn", "1a", 0.4134, 0.255, 0.1028], ["H", "1a", 0.2723, 0.59, 0.5187], ["H", "1a", 0.862, 0.602, 0.7182], ["I", "1a", 0.071, 0.1893, 0.3234], ["I", "1a", 0.2139, 0.6253, 1.0243], ["I", "1a", 0.3282, 0.0663, 0.7777], ["I", "1a", 0.5056, 0.4641, 0.4449], ["I", "1a", 0.6554, 0.9082, 0.1688], ["I", "1a", 0.7663, 0.3278, 0.8997], ["I", "1a", 0.9235, 0.7785, 0.6058]], "relaxed_in": "r²SCAN+U+rVV10 (U = 1.7 eV on Mn)", "starting_structure": "a calculated one from the Alexandria database"}, "values": {"magnetic_order": "ferromagnetic", "kind_of_order_is_decided_in_this_method": false, "net_moment_μB_per_formula_unit": 9.0, "magnetisation_T": 0.3, "site_moments_μB": {"Mn1": 4.38, "Mn2": 4.5, "I2": -0.09, "I3": -0.06, "I5": -0.06, "I6": -0.05}, "spin_polarisation_at_fermi_level_percent": 100, "whole_band_gap_of_the_insulating_spin_eV": 2.86, "with_spin_orbit": {"sizes_of_spin_moments_μB": {"Mn": {"from": 4.39, "to": 4.51}}, "net_spin_moment_μB_per_formula_unit": 9.09}, "without_it_on_the_same_k_points": {"sizes_of_spin_moments_μB": {"Mn": {"from": 4.38, "to": 4.5}}, "net_spin_moment_μB_per_formula_unit": 9.0}, "list_of_orders": [{"order": "parallel spins", "energy_meV_per_magnetic_atom": 0}, {"order": "spins opposed in none of the Mn1–Mn2 pairs at 3.91 Å, none at 4.04 Å, none at 5.65 Å and all at 7.30 Å", "energy_meV_per_magnetic_atom": 0.2}, {"order": "spins opposed in all of the Mn1–Mn2 pairs at 3.91 Å, none at 4.04 Å, none at 5.65 Å and all at 7.30 Å", "energy_meV_per_magnetic_atom": 3.4}, {"order": "spins opposed in all of the Mn1–Mn2 pairs at 3.91 Å, none at 4.04 Å, none at 5.65 Å and none at 7.30 Å", "energy_meV_per_magnetic_atom": 3.9}, {"order": "spins opposed in all of the Mn1–Mn2 pairs at 3.91 Å, all at 4.04 Å, all at 5.65 Å and none at 7.30 Å", "energy_meV_per_magnetic_atom": 67}]}, "ground_state": {"method": "r²SCAN+U+rVV10", "program": "dft", "energy_above_hull_meV_per_atom": 77}, "notes_on_the_results": {"notes": ["By their coarse meshes of k-points, the list's energies can be several meV off.", "The crystal's relaxation moved far from the starting structure.", "The magnetic order is undecided, since the lowest states are too close to rank with confidence. One of them has opposed spins and no net moment, and the values are for another. The pairs that I bridges at over 140° are Mn–I–Mn at 5.65 Å (172°).", "This is the lowest state found from 22 collinear starts. The list's distances and energies, per Mn, are from rougher runs with fewer k-points, on the structure relaxed from parallel spins. With the full k-points, and relaxed only where that promised a gain, the best other state lies 0.4 meV per Mn higher. The list leaves out further states, from +4.1 up.", "The electrons with a U may settle in several states, and this is the lowest that a search found in this cell.", "It is a half-metal, with its gap in the minority spin.", "The crystal comes out as a metal with its U, which suits insulators: a U favours moments, and an order of charges or orbitals that would open a gap can be missed.", "Spin–orbit coupling takes the ground state's density of states at the Fermi level from 0.18 to 0.31 per eV per atom."]}}